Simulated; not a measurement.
{"formula": "LaTmO3", "space_group": "Pnma", "property": "point defect", "of": {"defect": "O vacancy", "site": ["O", "4c", 0.4485, 0.25, 0.6212]}, "method": {"name": "r²SCAN supercell at one k-point, searched from several starting structures in PBEsol, corrected for its size, and set against HSE06's band edges", "program": "VASP 6.6.1, with our DFT code for the band edges and the permittivity, and pydefect 0.10.1 for the correction", "known_error": "Seven anion vacancies' levels were 0.6 eV from measured ones on average; formation energies were 0.5 eV off for Schottky and Frenkel pairs, nearly all in halides, and a like calculation of neutral oxygen vacancies was 0.8 eV off."}, "notes": ["Aligned by the mean electrostatic potential, HSE06's valence-band top lies 0.73 eV below r²SCAN's, and its conduction-band bottom 0.66 eV above r²SCAN's, whose gap is 5.07 eV with the supercell's settings. The 4f electrons of Tm are held in the core, so any band edge, level or trapping that they would bring is left out. Unless it is said below, a deep level stays put while those edges move, so its depth changes by that edge's shift.", "The remaining notes are on the crystal's structure and ground state.", "Tm is calculated as trivalent, with its 4f electrons held in the core, so their moment and levels are left out. Its PAW file is pslibrary's, regenerated with an added f projector that was set by agreement with VASP.", "Tm's empty 4f level may really lie below the conduction band, and narrow the gap.", "The gap in r²SCAN is usually too narrow, unless a real 4f level lies inside it."], "caution": "Some of these results are doubtful; see the notes after them.", "values": {"host_band_gap_eV": 6.45, "stable_charges": [2, 1, 0, -1, -2], "further_charges_may_be_stable": true, "transition_levels": [{"charges": "+2/+1", "above_valence_band_eV": 3.24, "below_conduction_band_eV": 3.21}, {"charges": "+1/0", "above_valence_band_eV": 4.3, "below_conduction_band_eV": 2.15}, {"charges": "0/-1", "above_valence_band_eV": 5.55, "below_conduction_band_eV": 0.9}, {"charges": "-1/-2", "above_valence_band_eV": 5.56, "below_conduction_band_eV": 0.89}], "formation_energy_with_fermi_level_at_valence_band_top_eV": {"+2": -6.62, "+1": -3.38, "0": 0.92, "-1": 6.46, "-2": 12.03}, "formation_energy_with_fermi_level_in_mid_gap_eV": -0.18, "growth_for_these_energies": {"favours_the_defect": "most", "chemical_potentials_from_elements_at_0_K_eV": {"O": -6.15}, "in_equilibrium_with": ["elemental La", "solid Tm₂O₃ from the Materials Project"]}, "opposite_growth": {"chemical_potentials_from_elements_at_0_K_eV": {"O": -1.1}, "in_equilibrium_with": ["O₂ gas at 1000 K and 1 bar"], "adds_to_formation_energy_eV": 5.05}, "unpaired_electrons": {"+2": 0, "+1": 1, "0": 0, "-1": 1, "-2": 2}, "capture_of_a_carrier": {"charge_before": 1, "captures": "hole", "zero_phonon_line_eV": 3.24, "relaxation_energy_eV": 0.92, "mean_phonon_energy_meV": 45, "huang_rhys_factor": 20.6, "classical_barrier_to_nonradiative_capture_eV": 1.46, "emission_peak_if_radiative_eV": 2.32, "emission_width_at_300_K_eV": 0.57}}, "structure": {"cell": {"a": 6.017, "b": 8.394, "c": 5.828}, "sites": [["La", "4c", 0.0487, 0.25, 0.4854], ["Tm", "4a", 0, 0, 0], ["O", "4c", 0.4485, 0.25, 0.6212], ["O", "8d", 0.196, 0.5645, 0.6944]], "relaxed_in": "r²SCAN", "starting_structure": "a calculated one from the Materials Project"}, "ground_state": {"method": "r²SCAN", "program": "our DFT code", "energy_above_hull_meV_per_atom": 0, "magnetic_order_without_4f_moments": "none"}, "notes_on_the_results": {"notes": ["Charges from +2 to −4 were calculated, in a supercell of 80 atoms whose images lie 11.7 Å apart. There, at one mean-value k-point, away from Γ, VASP relaxed 18 defect structures with PBEsol, and then, with r²SCAN, the best at each charge that the defect held. A relaxation stops, often at its first step in the second functional, once it is predicted to gain under 4 meV more in the first or 8 meV in the second, and that gain is counted. One that runs out of steps may have up to 50 meV left. The size correction (after Kumagai and Oba) uses a static permittivity of 27 to 38 by axis. Of two sites it is on the one that is lowest at a charge of +2, by 0.07 eV in PBEsol. Its other charges were started only there, and on another site its levels may differ.", "At a charge of +2, its 2 nearest Tm (at first 2.24 Å away) move about 0.25 Å outwards, and its 2 nearest La (at first 2.37 to 2.53 Å away) move about 0.2 Å outwards. At a charge of +1, with one unpaired electron and 74% of the atoms' spin on two Tm and two La, its 2 nearest Tm (at first 2.24 Å away) move about 0.1 Å outwards, and its 2 nearest La (at first 2.37 to 2.53 Å away) move about 0.1 Å outwards. At a charge of 0, its 2 nearest Tm (at first 2.24 Å away) move by under 0.05 Å on average, and its 2 nearest La (at first 2.37 to 2.53 Å away) move about 0.05 Å outwards. At a charge of −1, with one unpaired electron and 75% of the atoms' spin on two Tm and four La, its 2 nearest Tm (at first 2.24 Å away) move about 0.05 Å inwards, and its 2 nearest La (at first 2.37 to 2.53 Å away) move about 0.1 Å outwards. At a charge of −2, with two unpaired electrons and 80% of the atoms' spin on four La and two Tm, its 2 nearest Tm (at first 2.24 Å away) move about 0.15 Å inwards, and its 2 nearest La (at first 2.37 to 2.53 Å away) move about 0.05 Å outwards.", "At a charge of +1 the defect can capture a hole from the valence-band top, which frees 3.24 eV. The atoms then move, by 3.3 amu^½ Å in mass-weighted distance, and give 0.92 eV to phonons, so the emission peaks at 2.32 eV. Of that relaxation, 0.36 eV is the correction for the cell's size, mostly for the ions' polarisation beyond it. The motion and its forces are only those within the cell. By the forces that set off that motion, the phonons' mean energy is 45 meV, and so the Huang–Rhys factor is 21. That makes the band 0.48 eV wide at half its height in the cold, and 0.57 eV at 300 K. The two states' parabolas cross 1.5 eV up, which is the classical barrier to capture without light. Any error in HSE06's gap passes into these energies. Stiff modes rule the phonons' mean energy, so the Huang–Rhys factor is a lower bound. The hole is taken from its band's edge, though by this method it first traps itself in this crystal, by 0.45 eV, which would lower the zero-phonon line by as much. In our tests in GaN, this method's emission peaks were 0.15 to 0.9 eV too low.", "Much of the conduction-band bottom lies on La, whose 4f levels r²SCAN misplaces, so the defect's levels are less sure than usual. At a charge of −3 or −4 the defect has more electrons than its kind usually holds. The extra electrons may be trapped on the host's atoms beside it, and no run shows whether they would be lower if trapped far away.", "A charge more negative than −2 would be unusual for this defect, and isn't counted. Whether a charge more negative than −2 is stable isn't known, since that turns on an energy that this method can't give.", "These numbers aren't settled, and are only for information. With the Fermi level at the valence-band top, the formation energy came out at 17.86 eV at a charge of −3 and 23.86 eV at −4. Counted from the valence-band top, the runs put the level (−2/−3) at 5.84 eV and the level (−3/−4) at 5.99 eV.", "O₂ is taken as no richer than at 1000 K and 1 bar, and all else is at 0 K. With the Fermi level less than 3.38 eV above the valence-band top, or less than 0.44 eV below the conduction-band bottom, its energy is below zero, so it would form until it had pushed the Fermi level back.", "The charge −1 is stable by only 0.01 eV, which is within this method's error, so it may not be stable at all. Each charge's spin was chosen at a k-point that splits degenerate levels, and in PBEsol unless another came close there, so a higher one may be the true one. HSE06 often makes so wide a gap too narrow, by a few tenths of an eV or, in the widest, by over 2 eV, so levels may lie further from one edge or both than is given, and one just inside the true gap may be missed. The edges' error also passes into the formation energies of charged states, and of those with a shallow or localised carrier.", "The remaining notes are on the crystal's structure and ground state.", "Learned potentials relaxed some other structures of this formula and put them higher, and DFT didn't calculate them, so one may still be lower."]}, "run_times": {"this_property": ["Our DFT code, r²SCAN single point (20 atoms, 36 k-points): 16 s on 4 vCPUs (Intel Xeon Platinum 8259CL).", "Our DFT code, HSE06 single point with band energies (20 atoms, 24 k-points, bands at 2 k-points): 2.2 min on 16 vCPUs (Intel Xeon).", "Our DFT code, r²SCAN single point with band energies (20 atoms, 64 k-points, bands at 4 k-points): 24 s on 4 vCPUs (Intel Xeon 6975P-C).", "Our DFT code, r²SCAN DFPT Γ-point phonons, permittivity and Born charges with their ground state (20 atoms, 36 k-points, 144-point k-mesh for the field's response in a reduced basis): 3.9 min on 16 vCPUs (AMD EPYC).", "pydefect, finite-size charge corrections, 24 runs: 1 to 4 s each on 4 vCPUs, summing to 54 s.", "Its runs, timed or not, include those on the perfect crystal, and any on an element, but not those behind its hull of competing phases."]}}